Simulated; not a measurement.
{"formula": "Ca2N2F", "space_group": "C2/c", "property": "optical response and colour of a metal", "method": {"name": "r²SCAN", "program": "dft", "known_error": "In our tests on 21 metals, its reflectance near 633 nm missed the measured one by 4 percentage points in the median, but by 19 to 28 in copper, TiN and AuAl₂, and in an earlier test by 38 in VN."}, "notes": ["The spectrum is that of independent particles, without local fields or spin–orbit coupling. The free electrons' damping isn't calculated, but taken as 0.1 eV. The transitions between bands are smeared by 0.1 eV, and their lifetimes, which would smooth peaks and dips, are left out.", "A reflectance is a flat surface's at normal incidence, and the colour is that of its mirror reflection in daylight. They and ε are means over polarisations. The film is free-standing and has that mean ε, and the sunlight is AM1.5G. The sphere is far smaller than the wavelength, and a value for a range is a mean over photon energy. The dip is the lowest clear local minimum from 390 to 750 nm, and its place is only rough.", "The lowest plasmon is taken as the first energy at which ε₁ rises through zero with an ε₂ under 2, or under 5 if that zero is sharp. The strongest peak of energy loss can lie far higher."], "values": {"unscreened_plasma_energy_of_free_electrons_eV": 2.55, "least_unscreened_plasma_energy_over_polarisations_eV": 0.29, "polarisation_of_plasmon_and_onset": "in the direction in which the crystal conducts best", "lowest_plasmon_eV": 2.23, "interband_onset_eV": null, "width_of_clear_window_above_plasmon_eV": 1.09, "reflectance_percent": {"450 nm": 8, "550 nm": 15, "633 nm": 36, "650 nm": 36}, "permittivity_at_633_nm": {"ε1": 2.2, "ε2": 0.21}, "dip_in_reflectance": {"wavelength_nm": 450, "reflectance_percent": 8}, "interband_ε2": {"0.5 eV": 5.8, "0.75 eV": 12, "1 eV": 8.4, "1.25 eV": 2.0, "1.5 eV": 0.27, "2 eV": 0.18, "3 eV": 1.2, "5 eV": 2.4}, "colour_CIELAB": {"L*": 53, "a*": 20, "b*": 27, "C*": 34}, "sunlight_absorbed_by_an_opaque_piece_percent": 63, "daylight_through_a_10_nm_film_percent": 85, "width_of_hyperbolic_range_eV": 1.27, "absorption_of_a_small_sphere_in_water_um2_per_um3": {"400 to 700 nm": 15, "700 to 1350 nm": 19}, "mean_interband_ε2_from_800_to_2500_nm": 6.0}, "structure": {"cell": {"a": 12.488, "b": 4.065, "c": 6.13, "beta": 108.46}, "sites": [["Ca", "8f", 0.1397, 0.1736, 0.1146], ["N", "8f", 0.2186, 0.3738, 0.516], ["F", "4e", 0, 0.9319, 0.25]], "relaxed_in": "r²SCAN", "starting_structure": "a calculated one from the Alexandria database"}, "ground_state": {"method": "r²SCAN", "program": "dft", "energy_above_hull_meV_per_atom": 72, "magnetic_order": "none"}, "notes_on_the_results": {"notes": ["The free electrons' plasma energy is 2.55 eV (3.6 along b, 2.5 along c and 0.3 perpendicular to the bc plane). The plasmon is given for light polarised in the direction in which the crystal conducts best. With the transitions between bands, the lowest plasmon lies at 2.23 eV, where that polarisation's ε₁ rises through zero and ε₂, with the free electrons' part, is 0.51.", "Up to 8 eV, the mean ε₂ of the transitions between bands has local peaks of 12 at 0.8 eV, 2.1 at 2.4 eV, 3.5 at 4.0 eV and 3.8 at 5.7 eV. For light polarised in the direction in which the crystal conducts best, the ε₂ of the transitions between bands is already over 1 at 0.3 eV, the lowest energy that is looked at, so no onset is given. But it falls under 1 higher up. Counting only energies below 5 eV, it stays there longest from 1.40 eV, and that stretch ends at 3.31 eV. It stays under 1 from the plasmon up to 3.31 eV, which is a clear window of 1.09 eV.", "At 633 nm, by axis, ε is −1.8 + 0.27i along b, 1.6 + 0.11i at 9° from c and 6.8 + 0.25i nearly perpendicular to the bc plane. Depending on the polarisation, the reflectance runs from 1 to 87%, a contrast of 85 points by the unrounded values.", "Between 0.5 and 5 eV, a small sphere of it in water absorbs with its most prominent peak at 1.78 eV, where its cross-section for each volume is 209 μm² per μm³ and ε is −3.5 + 0.30i for the polarisation that absorbs most. The sphere's plasmon needs ε₁ near −3.5 and a small ε₂.", "From 0.89 eV to 2.16 eV the crystal is hyperbolic: ε₁ is negative for one polarisation and positive for another, and in both larger in size than ε₂. The loss matters least at 1.64 eV, where ε is −5.2 + 0.41i along b and 5.4 + 0.02i nearly perpendicular to the bc plane. Its lower end is set by the negative ε₁, and just beyond it ε is −24 + 25i along b. Its upper end is set by the negative ε₁, and just beyond it ε is −0.34 + 0.40i along b. The next widest such range is from 0.30 to 0.66 eV."]}, "run_times": {"this_property": ["r²SCAN single point with independent-particle optics (10 atoms, 432 k-points, 66 empty bands): 5.6 min on 16 vCPUs (AMD EPYC)."]}}